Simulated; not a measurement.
{"formula": "V3Cr2", "space_group": "I4/mmm", "property": "magnetic ground state among collinear orders", "method": {"name": "r²SCAN", "program": "dft", "known_error": "On metals of V to Ni other than oxides and halides in our tests, it told rightly whether a magnet has a net moment or is an antiferromagnet in 82 of 96, made strong magnets' net moments 14% too large on average, and gave moments to 13 of 22 that have no magnetic order. Its competing phases and elements may have used any of our builds. Put on one zero, their energies agreed within 0.13 meV per atom in nine of ten, but about one magnetic run in fifty ended in another state."}, "notes": ["The moments are spins alone, and a site's is that within a sphere whose radius is about 0.4 of its atom's shortest bond.", "A label such as V1 counts that element's sites, in the structure's order.", "Moments that are too large can reverse the polarisation's sign, as they do in iron.", "r²SCAN puts the magnetic metals Cr, Fe and Co too low in energy beside many of their compounds, so one that has been made can seem unstable, most of all where that element is among its competing phases.", "In our tests r²SCAN made most magnetic metals' net moments too large, a few by over half. A weak moment can be several times too large, and even a large one may not be real."], "caution": "Some of these results are doubtful; see the notes after them.", "structure": {"cell": {"a": 2.929, "c": 14.729}, "sites": [["V", "2a", 0, 0, 0], ["V", "4e", 0, 0, 0.1969], ["Cr", "4e", 0, 0, 0.4]], "relaxed_in": "r²SCAN", "starting_structure": "a calculated one from the Alexandria database"}, "values": {"magnetic_order": "ferrimagnetic", "kind_of_order_is_decided_in_this_method": true, "net_moment_μB_per_formula_unit": 0.92, "magnetisation_T": 0.17, "site_moments_μB": {"V1": -0.84, "V2": -0.39, "Cr": 1.31}, "spin_polarisation_at_fermi_level_percent": -46, "list_of_orders": [{"order": "the ground state's order (spins opposed in all of the Cr–V2 pairs at 2.52 Å, all of the Cr–V1 pairs at 2.54 Å and none of the V2–V2 pairs at 2.60 Å)", "energy_meV_per_magnetic_atom": 0}, {"order": "spins opposed in all of the Cr–V2 pairs at 2.52 Å, all of the Cr–V1 pairs at 2.54 Å and all of the V2–V2 pairs at 2.60 Å", "energy_meV_per_magnetic_atom": 11.6}, {"order": "spins opposed in all of the Cr–V2 pairs at 2.52 Å and all of the V2–V2 pairs at 2.60 Å (0.4 μB on only 2/3 of the V and 0.9 μB on Cr)", "energy_meV_per_magnetic_atom": 27}]}, "ground_state": {"method": "r²SCAN", "program": "dft", "energy_above_hull_meV_per_atom": 19}, "notes_on_the_results": {"notes": ["By their coarse meshes of k-points, the list's energies can be several meV off.", "The polarisation is averaged over about 0.1 eV, and is negative since it favours the minority spin.", "Spins are opposed in all of the Cr–V1 pairs at 2.54 Å and in none of the Cr–Cr pairs at 2.93 Å.", "This is the lowest state found from 28 collinear starts. The list's distances and energies, per magnetic atom, are from rougher runs with fewer k-points, on the structure relaxed from parallel spins. Some spins of a parallel start turned over by themselves, so there is no relaxed parallel state to compare with. The list leaves out the state without moments, which lies at +39. The atoms that count as magnetic here are 1/3 of the V and all of the Cr."]}}